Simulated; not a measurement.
{"material": "Pmmn Cu₃Sn(001) on Fm-3m ScS(100)", "family": "joints between two conductors", "design": {"substrate": "ScS", "film": "Cu3Sn", "fit": 1}, "method": "One abrupt interface between two stoichiometric slabs in vacuum, at 0 K, with the film strained to the substrate. Indices are on the axes of each space group's standard setting. Each crystal was relaxed beforehand in r²SCAN+rVV10 in VASP. The learned potential PET-MAD ranked its faces and endings, and with D3 chose the arrangement, and but for magnetic metals and some other magnets set the film's thinning and inner displacements and each slab's far face, which DFT holds as they are. r²SCAN+rVV10 in our DFT code (PAW, 480 eV, dipole correction) relaxed up to 6 Å on each side of the interface, and the same atoms of each slab alone, for up to three pairs of endings. The values are those of the pair with the highest work of separation less the cost of its two cuts, which is the potential's less what the bare slabs gain in DFT.", "check_against_measurements": {"summary": "The works were compared with published values for 30 pairs. The 6 pairs of solid elements, whose values rest on estimated surface energies, were 0.27 J/m² off (root mean square), but the 24 of a metal on a carbide, nitride or boride, mostly measured as liquid drops and then raised by 28% (the median by which the solid metals' calculated surface energies exceed their liquids' measured surface tensions), were 1.3 J/m² too high on average, and their differences hardly beat predicting none (1.15 against 1.26 J/m²). The work functions of 41 faces, nearly all of elements, were 0.31 eV off, and 0.11 eV too low on average. Works between other compounds, and the distance, are unchecked. About a fifth of the library was added after this comparison: most of its magnets, ordered alloys and semimetals, every crystal of over 24 atoms, and those with Pr, Nd or a noble gas.", "properties": {"work of separation": {"bar": "missed, with an error in a change of 1.18 J/m², against a bar of 0.45 and 1.44 for predicting no change", "least_change_taken_as_resolved": "1.45 J/m²"}, "contact potential": {"bar": "missed, with an error in a change of 0.41 eV, against a bar of 0.30 and 0.82 for predicting no change", "least_change_taken_as_resolved": "0.45 eV"}}}, "warnings": ["Nothing tests how far the two crystals would react in time, or whether this interface could be grown. Other faces, endings or oxygen contents can give very different values."], "substrate": {"formula": "ScS", "space_group": "Fm-3m", "lattice_lengths_A": [5.205, 5.205, 5.205], "face": "(100)", "cells_in_the_ending": 1, "outer_planes_before_relaxing": "ScS, ScS at 2.6 Å", "on_the_relaxed_bare_face": "each element's outermost atom lies at a depth of 0.0 Å for S and 0.3 Å for Sc", "bare_work_function_eV": 2.77}, "film": {"formula": "Cu3Sn", "space_group": "Pmmn", "lattice_lengths_A": [4.282, 5.459, 4.757], "face": "(001)", "cells_in_the_ending": 1, "outer_planes_before_relaxing": "CuSn, Cu₂ at 0.9 Å, Cu₂ at 2.4 Å", "on_the_relaxed_bare_face": "each element's outermost atom lies at a depth of 0.0 Å for Sn and 0.4 Å for Cu", "note": "The lattice lengths are the unstrained crystal's, and the bare levels the strained film's.", "bare_work_function_eV": 4.63}, "fit": "5 cells of Cu₃Sn(001) on 8 of ScS(100), with [010] along [001], in 108.4 Å² and 200 atoms; the film is strained by −2.8% and −4.7% in the plane and +4.8% along its normal", "values": {"work_of_separation_J_per_m2": 1.08, "shortest_distance_across_A": 2.78, "contact_potential_eV": 1.86}, "standard_errors": {}, "definitions": {"work_of_separation_J_per_m2": "The energy to part the interface into two relaxed slabs, with the film still strained.", "shortest_distance_across_A": "The shortest distance between an atom of the substrate and one of the film.", "contact_potential_eV": "The film's work function less the substrate's, on the bare faces that join."}, "search": ["the learned potential PET-MAD, with D3's dispersion, relaxed 32 placings, and has a work of separation of 1.22 J/m² for this one", "ScS ends, before relaxing and in one cell of its face, in ScS, ScS at 2.6 Å", "Cu₃Sn ends, before relaxing and in one cell of its face, in CuSn, Cu₂ at 0.9 Å, Cu₂ at 2.4 Å"], "other_endings": [], "bonding": "shortest distance across 2.78 Å (Cu–Sc, the film's atom first); contacts within 1.17 times their covalent radii and 0.7 Å of both atoms' shortest: Cu–Sc 12.9 per nm² at 2.78–3.37 Å, Sn–Sc 9.2 per nm² at 2.92–3.33 Å", "structure": {"cell_A": [[3.68, 3.68, 0.0], [-14.722, 14.722, 0.0], [0.0, 0.0, 40.32]], "symbols": "Sc S Sc S Sc S Sc S Sc S Sc S Sc S Sc S Sc S Sc S Sc S Sc S Sc S Sc S Sc S Sc S Sc S Sc S Sc S Sc S Sc S Sc S Sc S Sc S Sc S Sc S Sc S Sc S Sc S Sc S Sc S Sc S Sc S Sc S Sc S Sc S Sc S Sc S Sc S Sc S Sn Cu Cu Cu Cu Cu Cu Sn Sn Cu Cu Cu Cu Cu Cu Sn Sn Cu Cu Cu Cu Cu Cu Sn Sn Cu Cu Cu Cu Cu Cu Sn Sn Cu Cu Cu Cu Cu Cu Sn Sn Cu Cu Cu Cu Cu Cu Sn Sn Cu Cu Cu Cu Cu Cu Sn Sn Cu Cu Cu Cu Cu Cu Sn Sn Cu Cu Cu Cu Cu Cu Sn Sn Cu Cu Cu Cu Cu Cu Sn Sn Cu Cu Cu Cu Cu Cu Sn Sn Cu Cu Cu Cu Cu Cu Sn Sn Cu Cu Cu Cu Cu Cu Sn Sn Cu Cu Cu Cu Cu Cu Sn Sn Cu Cu Cu Cu Cu Cu Sn", "substrate_atoms": 80, "positions_from_the_learned_potential_A": [[-7.36, 14.72, 7.15], [-9.2, 12.88, 6.84], [-9.2, 12.88, 9.53], [-7.36, 14.72, 9.61], [-11.04, 11.04, 12.15], [-9.2, 12.88, 12.15], [-9.18, 12.89, 14.72], [-11.03, 11.06, 14.81], [-11.02, 11.03, 17.52], [-9.16, 12.9, 17.28], [-11.04, 14.72, 7.15], [-9.2, 16.56, 6.84], [-9.2, 16.56, 9.53], [-11.04, 14.72, 9.61], [-11.04, 14.72, 12.15], [-12.88, 12.88, 12.15], [-9.23, 16.56, 14.73], [-11.06, 14.71, 14.8], [-11.07, 14.73, 17.47], [-9.25, 16.54, 17.28], [-3.68, 11.04, 7.15], [-5.52, 9.2, 6.84], [-5.52, 9.2, 9.53], [-3.68, 11.04, 9.61], [-7.36, 7.36, 12.15], [-5.52, 9.2, 12.15], [-5.48, 9.25, 14.7], [-7.32, 7.4, 14.76], [-7.3, 7.41, 17.37], [-5.44, 9.29, 17.25], [-7.36, 11.04, 7.15], [-5.52, 12.88, 6.84], [-5.52, 12.88, 9.53], [-7.36, 11.04, 9.61], [-7.36, 11.04, 12.15], [-9.2, 9.2, 12.15], [-9.18, 9.22, 14.73], [-7.35, 11.06, 14.78], [-7.27, 11.07, 18.18], [-9.16, 9.22, 17.31], [-0.0, 7.36, 7.15], [-1.84, 5.52, 6.84], [-1.84, 5.52, 9.53], [-0.0, 7.36, 9.61], [-3.68, 3.68, 12.15], [-1.84, 5.52, 12.15], [-1.85, 5.53, 14.74], [-0.0, 7.36, 14.79], [-0.02, 7.25, 18.09], [-1.88, 5.51, 17.32], [-3.68, 7.36, 7.15], [-1.84, 9.2, 6.84], [-1.84, 9.2, 9.53], [-3.68, 7.36, 9.61], [-3.68, 7.36, 12.15], [-1.84, 9.2, 12.15], [-5.5, 5.52, 14.75], [-3.67, 7.38, 14.79], [-3.66, 7.48, 18.1], [-5.48, 5.54, 17.33], [-11.04, 18.4, 7.15], [-12.88, 16.56, 6.84], [-12.88, 16.56, 9.53], [-11.04, 18.4, 9.61], [0.0, 0.0, 12.15], [-12.88, 16.56, 12.15], [1.83, 1.83, 14.73], [3.66, 3.67, 14.78], [3.6, 3.65, 18.19], [1.8, 1.83, 17.3], [-0.0, 3.68, 7.15], [1.84, 5.52, 6.84], [1.84, 5.52, 9.53], [-0.0, 3.68, 9.61], [0.0, 3.68, 12.15], [1.84, 5.52, 12.15], [1.81, 5.48, 14.71], [-0.04, 3.66, 14.75], [-0.05, 3.64, 17.36], [1.77, 5.44, 17.26], [2.61, 2.95, 33.48], [0.77, 1.1, 33.06], [-11.58, 15.26, 32.42], [-13.38, 13.45, 32.42], [1.71, 2.04, 30.93], [3.51, 3.84, 30.93], [-10.64, 16.19, 30.27], [-12.48, 14.35, 29.92], [2.61, 2.95, 28.48], [0.77, 1.1, 28.18], [-11.58, 15.26, 27.48], [-13.39, 13.45, 27.48], [1.7, 2.04, 25.97], [-0.17, 0.17, 25.97], [-10.65, 16.19, 25.29], [-12.49, 14.35, 24.98], [2.64, 2.99, 23.53], [0.8, 1.13, 23.18], [-11.56, 15.29, 22.56], [-13.36, 13.47, 22.53], [1.79, 2.13, 21.05], [-0.13, 0.21, 20.97], [-10.61, 16.23, 20.36], [-12.43, 14.39, 20.11], [-0.34, 5.89, 33.48], [-2.17, 4.05, 33.06], [0.2, 3.48, 32.42], [-1.6, 1.67, 32.42], [-1.24, 4.99, 30.93], [0.56, 6.79, 30.93], [1.13, 4.42, 30.27], [-0.71, 2.58, 29.92], [-0.34, 5.89, 28.48], [-2.18, 4.05, 28.18], [0.2, 3.49, 27.48], [-1.61, 1.67, 27.48], [-1.25, 4.98, 25.97], [-3.11, 3.12, 25.97], [1.13, 4.41, 25.3], [-0.71, 2.57, 24.97], [-0.29, 5.89, 23.53], [-2.16, 4.06, 23.19], [0.24, 3.5, 22.53], [-1.58, 1.7, 22.49], [-1.16, 5.03, 21.04], [-3.08, 3.11, 20.97], [1.18, 4.45, 20.29], [-0.64, 2.63, 20.06], [-3.28, 8.83, 33.48], [-5.12, 6.99, 33.06], [-2.74, 6.42, 32.42], [-4.55, 4.62, 32.42], [-4.18, 7.93, 30.93], [-2.38, 9.73, 30.93], [-1.81, 7.36, 30.27], [-3.65, 5.52, 29.92], [-3.28, 8.83, 28.48], [-5.12, 6.99, 28.18], [-2.74, 6.43, 27.48], [-4.56, 4.61, 27.48], [-4.19, 7.92, 25.97], [-6.06, 6.06, 25.97], [-1.81, 7.36, 25.28], [-3.65, 5.52, 25.01], [-3.33, 8.83, 23.54], [-5.15, 6.98, 23.19], [-2.73, 6.43, 22.62], [-4.57, 4.61, 22.62], [-4.22, 7.93, 20.97], [-2.46, 9.69, 21.05], [-1.81, 7.36, 20.43], [-3.65, 5.52, 20.26], [-6.23, 11.78, 33.48], [-8.06, 9.94, 33.06], [-5.69, 9.37, 32.42], [-7.49, 7.56, 32.42], [-7.13, 10.88, 30.93], [-5.33, 12.68, 30.93], [-4.75, 10.31, 30.27], [-6.59, 8.47, 29.92], [-6.23, 11.78, 28.48], [-8.07, 9.94, 28.18], [-5.69, 9.37, 27.48], [-7.5, 7.56, 27.48], [-7.14, 10.87, 25.97], [-9.0, 9.01, 25.97], [-4.75, 10.31, 25.3], [-6.59, 8.47, 24.97], [-6.26, 11.74, 23.53], [-8.1, 9.91, 23.18], [-5.72, 9.34, 22.5], [-7.53, 7.54, 22.53], [-7.16, 10.83, 20.98], [-5.4, 12.6, 21.05], [-4.8, 10.27, 20.29], [-6.66, 8.41, 20.07], [-9.17, 14.72, 33.48], [-11.01, 12.88, 33.06], [-8.63, 12.31, 32.42], [-10.44, 10.51, 32.42], [-10.07, 13.82, 30.93], [-8.27, 15.62, 30.93], [-7.7, 13.25, 30.27], [-9.54, 11.41, 29.92], [-9.17, 14.72, 28.48], [-11.01, 12.88, 28.18], [-8.63, 12.32, 27.48], [-10.45, 10.5, 27.48], [-10.08, 13.81, 25.97], [-11.94, 11.95, 25.97], [-7.7, 13.25, 25.29], [-9.54, 11.41, 24.99], [-9.17, 14.73, 23.53], [-11.01, 12.88, 23.21], [-8.66, 12.3, 22.54], [-10.46, 10.48, 22.57], [-10.05, 13.84, 21.03], [-8.28, 15.61, 21.02], [-7.72, 13.22, 20.36], [-9.59, 11.38, 20.13]], "relaxed_positions_A": [[-7.36, 14.72, 7.15], [-9.2, 12.88, 6.84], [-9.2, 12.88, 9.53], [-7.36, 14.72, 9.61], [-11.04, 11.04, 12.15], [-9.2, 12.88, 12.15], [-9.18, 12.9, 14.76], [-11.03, 11.06, 14.78], [-10.98, 11.04, 17.44], [-9.15, 12.91, 17.31], [-11.04, 14.72, 7.15], [-9.2, 16.56, 6.84], [-9.2, 16.56, 9.53], [-11.04, 14.72, 9.61], [-11.04, 14.72, 12.15], [-12.88, 12.88, 12.15], [-9.22, 16.55, 14.76], [-11.05, 14.71, 14.77], [-11.1, 14.73, 17.41], [-9.25, 16.54, 17.31], [-3.68, 11.04, 7.15], [-5.52, 9.2, 6.84], [-5.52, 9.2, 9.53], [-3.68, 11.04, 9.61], [-7.36, 7.36, 12.15], [-5.52, 9.2, 12.15], [-5.48, 9.23, 14.75], [-7.32, 7.39, 14.73], [-7.29, 7.43, 17.31], [-5.44, 9.28, 17.28], [-7.36, 11.04, 7.15], [-5.52, 12.88, 6.84], [-5.52, 12.88, 9.53], [-7.36, 11.04, 9.61], [-7.36, 11.04, 12.15], [-9.2, 9.2, 12.15], [-9.18, 9.21, 14.77], [-7.34, 11.06, 14.79], [-7.29, 11.06, 18.18], [-9.15, 9.21, 17.33], [-0.0, 7.36, 7.15], [-1.84, 5.52, 6.84], [-1.84, 5.52, 9.53], [-0.0, 7.36, 9.61], [-3.68, 3.68, 12.15], [-1.84, 5.52, 12.15], [-1.85, 5.51, 14.78], [-0.01, 7.35, 14.8], [-0.02, 7.29, 18.1], [-1.87, 5.51, 17.35], [-3.68, 7.36, 7.15], [-1.84, 9.2, 6.84], [-1.84, 9.2, 9.53], [-3.68, 7.36, 9.61], [-3.68, 7.36, 12.15], [-1.84, 9.2, 12.15], [-5.51, 5.53, 14.78], [-3.67, 7.37, 14.79], [-3.65, 7.44, 18.11], [-5.48, 5.54, 17.35], [-11.04, 18.4, 7.15], [-12.88, 16.56, 6.84], [-12.88, 16.56, 9.53], [-11.04, 18.4, 9.61], [0.0, 0.0, 12.15], [-12.88, 16.56, 12.15], [1.82, 1.83, 14.77], [3.66, 3.67, 14.79], [3.63, 3.67, 18.19], [1.8, 1.83, 17.33], [-0.0, 3.68, 7.15], [1.84, 5.52, 6.84], [1.84, 5.52, 9.53], [-0.0, 3.68, 9.61], [0.0, 3.68, 12.15], [1.84, 5.52, 12.15], [1.8, 5.49, 14.75], [-0.04, 3.65, 14.73], [-0.06, 3.62, 17.31], [1.77, 5.44, 17.29], [2.6, 2.94, 33.56], [0.77, 1.1, 33.15], [-11.58, 15.25, 32.51], [-13.38, 13.45, 32.51], [1.7, 2.04, 31.01], [3.5, 3.84, 31.01], [-10.65, 16.19, 30.35], [-12.49, 14.35, 30.0], [2.6, 2.94, 28.57], [0.76, 1.1, 28.26], [-11.58, 15.26, 27.56], [-13.39, 13.44, 27.56], [1.69, 2.03, 26.06], [-0.17, 0.17, 26.06], [-10.65, 16.19, 25.39], [-12.49, 14.36, 25.02], [2.63, 2.98, 23.58], [0.79, 1.12, 23.15], [-11.55, 15.28, 22.59], [-13.37, 13.46, 22.55], [1.79, 2.12, 21.07], [-0.14, 0.21, 20.96], [-10.62, 16.23, 20.38], [-12.42, 14.4, 20.15], [-0.34, 5.89, 33.56], [-2.18, 4.05, 33.15], [0.2, 3.48, 32.51], [-1.61, 1.67, 32.51], [-1.24, 4.99, 31.01], [0.56, 6.79, 31.01], [1.13, 4.42, 30.35], [-0.71, 2.58, 30.0], [-0.34, 5.89, 28.57], [-2.18, 4.05, 28.26], [0.2, 3.48, 27.56], [-1.62, 1.67, 27.56], [-1.25, 4.98, 26.06], [-3.11, 3.12, 26.06], [1.13, 4.41, 25.4], [-0.7, 2.57, 25.01], [-0.3, 5.88, 23.59], [-2.17, 4.05, 23.18], [0.23, 3.5, 22.55], [-1.58, 1.69, 22.51], [-1.17, 5.04, 21.07], [-3.09, 3.09, 20.98], [1.18, 4.45, 20.32], [-0.64, 2.64, 20.09], [-3.28, 8.83, 33.56], [-5.12, 6.99, 33.15], [-2.75, 6.42, 32.51], [-4.55, 4.62, 32.51], [-4.18, 7.93, 31.01], [-2.38, 9.73, 31.01], [-1.81, 7.36, 30.35], [-3.65, 5.52, 30.0], [-3.29, 8.83, 28.57], [-5.13, 6.99, 28.26], [-2.74, 6.43, 27.56], [-4.56, 4.61, 27.56], [-4.19, 7.92, 26.06], [-6.06, 6.06, 26.06], [-1.81, 7.36, 25.36], [-3.65, 5.52, 25.04], [-3.33, 8.84, 23.59], [-5.14, 6.98, 23.18], [-2.73, 6.44, 22.64], [-4.58, 4.59, 22.64], [-4.23, 7.94, 20.98], [-2.46, 9.68, 21.07], [-1.82, 7.36, 20.43], [-3.66, 5.52, 20.31], [-6.23, 11.78, 33.56], [-8.07, 9.93, 33.15], [-5.69, 9.36, 32.51], [-7.5, 7.56, 32.51], [-7.13, 10.88, 31.01], [-5.33, 12.67, 31.01], [-4.76, 10.3, 30.35], [-6.6, 8.46, 30.0], [-6.23, 11.78, 28.57], [-8.07, 9.93, 28.26], [-5.69, 9.37, 27.56], [-7.51, 7.55, 27.56], [-7.14, 10.87, 26.06], [-9.0, 9.0, 26.06], [-4.76, 10.31, 25.4], [-6.61, 8.46, 25.01], [-6.25, 11.74, 23.58], [-8.09, 9.92, 23.16], [-5.73, 9.34, 22.51], [-7.54, 7.54, 22.55], [-7.16, 10.83, 20.96], [-5.41, 12.6, 21.07], [-4.81, 10.27, 20.32], [-6.67, 8.4, 20.09], [-9.17, 14.72, 33.56], [-11.01, 12.88, 33.15], [-8.64, 12.31, 32.51], [-10.44, 10.5, 32.51], [-10.07, 13.82, 31.01], [-8.27, 15.62, 31.01], [-7.7, 13.25, 30.35], [-9.54, 11.41, 30.0], [-9.17, 14.72, 28.57], [-11.01, 12.88, 28.26], [-8.63, 12.32, 27.56], [-10.45, 10.5, 27.56], [-10.08, 13.81, 26.06], [-11.95, 11.95, 26.06], [-7.7, 13.25, 25.39], [-9.54, 11.4, 25.03], [-9.18, 14.72, 23.61], [-11.02, 12.88, 23.25], [-8.66, 12.3, 22.55], [-10.48, 10.48, 22.59], [-10.06, 13.83, 21.09], [-8.3, 15.61, 21.08], [-7.74, 13.21, 20.38], [-9.62, 11.36, 20.16]], "largest_force_eV_per_A": 0.015}, "run_times": ["structure search with the learned potential PET-MAD and D3 (200 atoms): 237 s on 16 vCPUs (AMD EPYC).", "r²SCAN+rVV10 relaxation of a slab in our DFT code, 3 runs (80 to 200 atoms): 74 to 1,056 s each on 16 vCPUs (AMD EPYC).", "r²SCAN+rVV10 single point of a slab in our DFT code (200 atoms): 329 s on 60 vCPUs (Intel Xeon).", "r²SCAN+rVV10 single point of a slab in our DFT code, 2 runs (80 to 120 atoms): 67 to 271 s each on 16 vCPUs (AMD EPYC)."]}